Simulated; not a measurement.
{"formula": "NaLiB2N2H10", "space_group": "P-1", "property": "band gap under pressure", "method": {"name": "r²SCAN, from cells of slightly less and more volume with the shape and atoms relaxed, at 0 K", "program": "dft", "known_error": "In our tests of r²SCAN on nine mostly stiff crystals without moments, the gap's dE/d ln V was on average 1.0 eV from the measured one and its dE/dP 7 meV per GPa, though a soft crystal's error per GPa can be many times that."}, "notes": ["The remaining notes are on the crystal's structure and ground state.", "The gap in r²SCAN is typically 20 to 30% too narrow, by our tests."], "caution": "Some of these results are doubtful; see the notes after them.", "structure": {"cell": {"a": 5.056, "b": 7.147, "c": 8.777, "alpha": 102.55, "beta": 101.36, "gamma": 109.6}, "sites": [["Na", "2i", 0.1476, 0.268, 0.4813], ["Li", "2i", 0.4907, 0.061, 0.8697], ["B", "2i", -0.0366, 0.8717, 0.2478], ["B", "2i", 0.3551, 0.6894, 0.6967], ["N", "2i", 0.1078, 0.7573, 0.1429], ["N", "2i", 0.4883, 0.2214, 0.1163], ["H", "2i", 0.0452, 0.9756, 0.7941], ["H", "2i", -0.0232, 0.6825, 0.0262], ["H", "2i", 0.0974, 0.5725, 0.6704], ["H", "2i", 0.1159, 0.9365, 0.3904], ["H", "2i", 0.1325, 0.6419, 0.1868], ["H", "2i", 0.2677, 0.1704, 0.0979], ["H", "2i", 0.2911, 0.2366, 0.7577], ["H", "2i", 0.3625, 0.8316, 0.6373], ["H", "2i", 0.4738, 0.5898, 0.6231], ["H", "2i", 0.5394, 0.341, 0.0678]], "relaxed_in": "r²SCAN", "starting_structure": "a calculated one from the Open Quantum Materials Database"}, "values": {"gap_slope_with_pressure_meV_per_GPa": 36.4, "gap_slope_with_log_volume_eV": -0.53, "least_direct_gap_slope_with_log_volume_eV": -0.87, "hydrostatic_bulk_modulus_GPa": 14.6}, "ground_state": {"method": "r²SCAN", "program": "dft", "energy_above_hull_meV_per_atom": 34, "band_gap_eV": 4.6, "magnetic_order": "none"}, "notes_on_the_results": {"notes": ["With 2% less and more volume (steps of 0.02 in ln V), and the shape and atoms relaxed, the pressure changes by +0.30 and −0.28 GPa, which is a bulk modulus of 14.6 GPa. Each 1% of volume changes a by 0.45%, b by 0.60% and c by 0.11%, and the angles too.", "The r²SCAN gap changes by +11 meV when squeezed and by −11 meV when stretched, so dE/d ln V is −0.53 eV and dE/dP is 36.4 meV per GPa.", "The least direct gap changes by +20 meV when squeezed and by −15 meV when stretched, so its dE/d ln V is −0.87 eV and its dE/dP is 59.3 meV per GPa.", "A slope of under 1 eV in the volume is within the method's error, so even its sign is unsure.", "The remaining notes are on the crystal's structure and ground state.", "Learned potentials relaxed some other structures of this formula and put them higher, and DFT didn't calculate them, so one may still be lower."]}, "run_times": {"this_property": ["r²SCAN relaxation in a fixed cell, 11 runs (32 atoms, 140 k-points): from 17 s (2 steps) to 42 s (7 steps) on 16 vCPUs (AMD EPYC), summing to 5.2 min.", "r²SCAN single point with band energies, 3 runs (32 atoms, 48 k-points, bands at 70 k-points): 8 to 10 s each on 16 vCPUs (AMD EPYC), summing to 27 s.", "Together these used 91 vCPU-minutes."]}}